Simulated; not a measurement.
{"formula": "CeOS", "space_group": "P4/nmm", "property": "spin–orbit splittings at the band edges", "method": {"name": "r²SCAN with spin–orbit coupling", "program": "dft", "known_error": "In our tests on 11 semiconductors with no atom heavier than tellurium, r²SCAN's split-off energies were typically 5% under the measured ones (in Carrier and Wei, arXiv:cond-mat/0403409), while its gaps are usually too narrow, and its spin splittings have had only one test against measurement (Sakano et al., arXiv:1205.3005)."}, "notes": ["The bands, and so the gap, were made self-consistent with spin–orbit coupling, with no atom moved.", "The crystal has an inversion, which with time reversal keeps every level twofold, so no band's spins are split."], "caution": "The crystal's structure or ground state is in some doubt; see the notes after the results.", "structure": {"origin_choice": 2, "cell": {"a": 3.878, "c": 6.666}, "sites": [["Ce", "2c", 0.25, 0.25, 0.1943], ["O", "2a", 0.75, 0.25, 0], ["S", "2c", 0.25, 0.25, 0.6348]], "relaxed_in": "r²SCAN", "starting_structure": "a calculated one from the Alexandria database"}, "values": {"r²SCAN_gap_without_the_coupling_eV": 0.36, "r²SCAN_gap_with_the_coupling_eV": 0.26, "valence_top_at": "Γ", "conduction_bottom_at": "Z", "valence_spin_splitting_meV": 0, "valence_spin_splitting_coefficient_α_eV_Å": 0, "conduction_spin_splitting_meV": 0, "conduction_spin_splitting_coefficient_α_eV_Å": 0}, "ground_state": {"method": "r²SCAN", "program": "dft", "energy_above_hull_meV_per_atom": 0, "magnetic_order": "none"}, "notes_on_the_results": {"notes": ["Without the coupling, the valence edge at Γ has three levels within 78 meV. With it, the second pair of levels there lies 4.3 meV lower than the first, and the third 199 meV lower. The closest fit to one threefold level has a split-off energy of 183 meV. That doesn't count as a value, since the fit misses one of the levels by 20 meV.", "Without the coupling, the conduction edge isn't a threefold level that lies clear of the other bands, so it gets no split-off energy.", "The remaining notes are on the crystal's structure and ground state.", "In r²SCAN, a gap as narrow as this crystal's is often half the real one, or less."]}, "run_times": {"this_property": ["r²SCAN+SOC single point with band energies (6 atoms, 150 k-points, with a search for the band edges over many further k-points): 3 s on 16 vCPUs (AMD EPYC)."]}}